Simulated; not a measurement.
{"formula": "HfZr2Ru3", "space_group": "P4/mmm", "property": "optical response and colour of a metal", "method": {"name": "r²SCAN", "program": "dft", "known_error": "In our tests on 21 metals, its reflectance near 633 nm missed the measured one by 4 percentage points in the median, but by 19 to 28 in copper, TiN and AuAl₂, and in an earlier test by 38 in VN."}, "notes": ["The spectrum is that of independent particles, without local fields or spin–orbit coupling. The free electrons' damping isn't calculated, but taken as 0.1 eV. The transitions between bands are smeared by 0.1 eV, and their lifetimes, which would smooth peaks and dips, are left out.", "A reflectance is a flat surface's at normal incidence, and the colour is that of its mirror reflection in daylight. They and ε are means over polarisations. The film is free-standing and has that mean ε, and the sunlight is AM1.5G. The sphere is far smaller than the wavelength, and a value for a range is a mean over photon energy. The dip is the lowest clear local minimum from 390 to 750 nm, and its place is only rough.", "The lowest plasmon is taken as the first energy at which ε₁ rises through zero with an ε₂ under 2, or under 5 if that zero is sharp. The strongest peak of energy loss can lie far higher. Over 8 eV ε₁ often grazes zero, so the plasmon can be many eV wide, and another zero could have counted. Its energy hasn't been tested against measurement."], "values": {"unscreened_plasma_energy_of_free_electrons_eV": 4.52, "least_unscreened_plasma_energy_over_polarisations_eV": 4.37, "polarisation_of_plasmon_and_onset": "none, as they are those of the mean ε", "lowest_plasmon_eV": 12.47, "interband_onset_eV": null, "reflectance_percent": {"450 nm": 48, "550 nm": 49, "633 nm": 53, "650 nm": 54}, "permittivity_at_633_nm": {"ε1": 5.5, "ε2": 24}, "dip_in_reflectance": {"wavelength_nm": 440, "reflectance_percent": 48}, "interband_ε2": {"0.5 eV": 24, "0.75 eV": 39, "1 eV": 27, "1.25 eV": 25, "1.5 eV": 24, "2 eV": 23, "3 eV": 18, "5 eV": 15}, "colour_CIELAB": {"L*": 76, "a*": 2, "b*": 2, "C*": 3}, "sunlight_absorbed_by_an_opaque_piece_percent": 46, "daylight_through_a_10_nm_film_percent": 22, "width_of_hyperbolic_range_eV": 0.0, "absorption_of_a_small_sphere_in_water_um2_per_um3": {"400 to 700 nm": 10, "700 to 1350 nm": 4.7}, "mean_interband_ε2_from_800_to_2500_nm": 29}, "structure": {"cell": {"a": 3.25, "c": 9.747}, "sites": [["Hf", "1a", 0, 0, 0], ["Zr", "2g", 0, 0, 0.3327], ["Ru", "1d", 0.5, 0.5, 0.5], ["Ru", "2h", 0.5, 0.5, 0.1646]], "relaxed_in": "r²SCAN", "starting_structure": "a calculated one from the Alexandria database"}, "ground_state": {"method": "r²SCAN", "program": "dft", "energy_above_hull_meV_per_atom": 1, "magnetic_order": "none"}, "notes_on_the_results": {"notes": ["The free electrons' plasma energy is 4.52 eV (4.6 across c and 4.4 along c). The mean ε₁ first rises through zero at 0.96 eV, but with an ε₂ of 30 that is too damped to count as a plasmon. The lowest zero that is sharp, or has little loss, is the plasmon at 12.47 eV.", "Up to 8 eV, the mean ε₂ of the transitions between bands has local peaks of 41 at 0.7 eV and 24 at 3.8 eV. It is already over 1 at 0.3 eV, the lowest energy that is looked at, so no onset is given. A clear window, in which it stays under 1 just above the plasmon, is looked for only where the plasmon lies under 5 eV.", "The absorption of a small sphere of it in water has no strong, clear peak between 0.5 and 5 eV, but rises to 36 μm² per μm³ by 5 eV. The sphere's plasmon needs ε₁ near −3.5 and a small ε₂."]}, "run_times": {"this_property": ["r²SCAN single point with independent-particle optics (6 atoms, 588 k-points, 147-point k-mesh for the optics, 112 bands, k·p interpolation between the k-points): 68 s on 4 vCPUs (AMD EPYC)."]}}